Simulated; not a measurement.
{"material": "amorphous SiO₂/largely crystalline HfO₂ with an oxide layer of 75% Li and 25% Al", "family": "dipole layers between amorphous silica and largely crystalline hafnia", "design": {"dopant": "Al", "codopant": "Li", "share": 75}, "added_cations_1e14_per_cm2": {"Al": 1.81, "Li": 5.44}, "method": "Learned potentials made this structure. NEP89 quenched the two films, and PET-MAD relaxed them, and then, with every mass set to 25 u, melted the middle of the stack at 5000 K, held it at 3200 K for 4.5 ps, cooled it to 1400 K in 9 ps and then to 100 K, and relaxed it. r²SCAN at 500 eV (PAW, Γ point, dipole correction) then relaxed it for up to 12 steps, towards 0.12 eV/Å. Atoms tagged 0 stayed where the potentials put them, and those tagged 2 moved as one body. The undoped stacks' and crystalline oxides' values were calculated beforehand in the DFT code, with the same PAW files. A threshold shift is the vacuum step of a blank, which is the same stack with a layer of HfO₂, less this stack's.", "check_against_measurements": "This method missed its check: for six elements, differences between mean shifts were 0.32 V off, where 0.25 was allowed and predicting no change gives 0.44. That supports a large change's direction, and not its size. The other quantities are unchecked. Measured with Al alone, in other stacks: +40 mV for each 10¹⁴/cm² (Suarez-Segovia et al., IEEE Electron Device Letters), and +0.12 V for 0.56 nm of its oxide (Zheng et al., IEEE Transactions on Electron Devices, 2022). No measured shift was compared for Li.", "limits": "There is no silicon channel, gate metal or fixed charge, and the layer was put at the interface by hand. The potentials have no explicit long-range electrostatics. PET-MAD's energies favour large dipoles more than r²SCAN's do, so it probably exaggerates differences between layers. The slab's free faces can set its gap. The melt's height is fixed by an assumed volume for each oxide, which the added thickness mostly repeats.", "note": "This is one small glass. Its step scatters from glass to glass by 0.6 to 1.2 V, depending on the layer, so only the mean of many is a prediction. A state's shares are as the DFT code divides it among the atoms, and another division would give other shares.", "zero_of_the_shifts": "The blank only adds HfO₂ to HfO₂, which should shift nothing, yet its vacuum step lies 0.26 ± 0.05 V from that of the stack with no layer, for an unknown cause. So the zero of these shifts is unsure by about that much, and those from the blank were mostly more negative than the measured ones.", "threshold_shift_of_all_cells_V": {"mean": -0.633, "standard_error": 0.081, "cells": 126, "mean_from_the_stack_with_no_layer": -0.372}, "r2SCAN": {"vacuum_step_hafnia_less_silica_eV": 0.012, "slab_gap_eV": 4.161, "highest_filled_state_shares": {"O": 0.95, "Si": 0.0, "Hf": 0.04, "Li": 0.0, "Al": 0.0}, "lowest_empty_state_shares": {"O": 0.7, "Si": 0.2, "Hf": 0.04, "Li": 0.05, "Al": 0.01}, "threshold_shift_V": -1.707, "largest_force_left_eV_per_angstrom": 0.08, "dopants": {"Al": {"effective_coordination_number": 3.98, "oxygen_bond_angstrom": 1.766, "share_of_its_oxygens_on_Si": 0.38, "share_of_its_oxygens_on_Hf": 0.62}, "Li": {"effective_coordination_number": 2.87, "oxygen_bond_angstrom": 2.003, "share_of_its_oxygens_on_Si": 0.25, "share_of_its_oxygens_on_Hf": 0.8}}, "Si_O_Si_bridges": 43, "oxygens_on_one_Si": 10, "O_O_bonds": 0}, "structure_from_the_learned_potentials": {"cell_angstrom": [10.5, 10.5, 28.0], "elements": "O O O O O Si Si O O O O O O O Si O O Si O O O Si Si Si Si O O Si O O O Si O Si O O O O O O O Si O O O Si O Si O O Si Si O O Si O Si O O Si Si O O O Si O Si O O Si O Si O O O O Hf Hf O Hf Hf O O O O O O O O Hf O O Hf Hf O Hf O Hf Hf O O O Hf O Hf Hf O Hf O Hf O O O O Hf O Hf Hf O Hf O Hf O Hf O O O O O O O O O O O O O O O Hf Hf Hf O O Li Li Al O O Li Li Li O Li O O Al O", "tags": "00010000110000011110000101110100111110010010011010111110110100111001111021121221221111122221212221111121122211212212122211121112221211222121211211111111111111", "positions_angstrom": [[8.595, 2.858, 5.314], [7.49, 2.323, 7.624], [4.572, 2.184, 7.908], [5.815, 5.314, 14.647], [8.938, 7.068, 8.565], [7.246, 3.088, 6.215], [4.482, 1.883, 6.319], [7.182, 4.684, 6.497], [5.973, 4.53, 10.819], [5.874, 0.251, 9.51], [0.291, 10.341, 7.978], [3.583, 8.041, 5.862], [9.866, 8.601, 6.272], [5.073, 6.066, 6.426], [10.054, 2.414, 5.916], [7.943, 3.778, 12.339], [2.507, 6.546, 11.996], [4.619, 1.316, 9.341], [1.97, 8.5, 10.248], [5.875, 2.416, 5.635], [7.478, 7.368, 6.464], [3.532, 6.531, 6.466], [8.811, 2.454, 8.546], [5.946, 9.383, 10.445], [6.568, 6.095, 7.0], [8.405, 3.619, 9.653], [2.28, 8.331, 14.373], [1.031, 1.492, 15.168], [2.935, 6.519, 7.986], [3.56, 4.734, 9.77], [10.207, 0.818, 5.578], [3.209, 9.513, 6.449], [3.607, 3.938, 12.227], [10.248, 9.252, 11.863], [1.108, 9.922, 12.43], [3.653, 10.106, 12.813], [9.034, 1.158, 9.463], [2.65, 5.409, 5.652], [6.499, 6.269, 8.621], [4.71, 2.388, 10.553], [4.184, 0.282, 6.074], [2.167, 3.931, 6.193], [1.172, 5.959, 9.829], [8.343, 9.506, 8.091], [10.048, 2.59, 7.526], [7.658, 6.911, 9.578], [5.525, 10.118, 14.609], [9.527, 10.202, 8.988], [8.104, 5.937, 10.803], [0.786, 3.398, 5.49], [4.455, 3.979, 10.854], [2.262, 9.689, 13.523], [9.931, 9.468, 10.318], [4.542, 8.621, 10.179], [1.463, 7.128, 10.966], [2.064, 4.099, 7.828], [3.195, 9.332, 9.63], [6.048, 9.769, 12.013], [1.741, 9.798, 5.854], [7.597, 4.354, 10.884], [8.673, 8.107, 7.296], [3.147, 9.31, 8.052], [0.076, 7.615, 11.789], [4.282, 4.599, 16.996], [8.928, 0.315, 14.124], [3.262, 2.797, 5.788], [2.335, 5.307, 8.898], [7.142, 8.33, 10.161], [9.056, 9.924, 12.717], [5.093, 9.372, 13.279], [7.717, 1.38, 14.288], [0.245, 10.005, 6.388], [4.028, 2.685, 22.62], [2.764, 2.155, 18.602], [0.184, 8.288, 16.734], [1.586, 2.685, 22.68], [9.577, 8.164, 18.568], [2.736, 4.434, 22.254], [9.236, 7.934, 20.666], [2.006, 8.928, 16.351], [0.147, 6.183, 21.156], [9.277, 9.689, 22.616], [5.727, 7.791, 16.362], [5.834, 6.223, 18.889], [3.017, 5.268, 14.588], [8.017, 4.459, 17.956], [0.038, 2.661, 19.046], [9.276, 2.688, 22.618], [6.835, 2.686, 22.673], [2.735, 0.934, 22.254], [6.516, 0.936, 20.855], [6.511, 3.215, 16.206], [7.982, 4.436, 22.247], [6.089, 1.184, 15.651], [1.586, 9.682, 22.679], [0.149, 2.686, 21.15], [9.238, 0.942, 20.662], [6.997, 3.806, 14.314], [1.174, 1.052, 18.5], [10.383, 6.314, 19.063], [0.456, 4.674, 16.86], [5.221, 2.614, 14.086], [2.735, 7.933, 22.256], [6.338, 0.657, 17.49], [0.056, 5.074, 14.996], [5.397, 6.186, 21.146], [6.511, 4.436, 20.856], [7.982, 7.935, 22.248], [2.712, 10.135, 17.84], [4.431, 0.925, 18.335], [3.988, 0.936, 20.668], [0.246, 9.757, 19.052], [6.835, 6.187, 22.671], [4.028, 9.688, 22.625], [6.415, 8.055, 18.149], [3.987, 7.94, 20.669], [6.063, 4.32, 17.993], [7.985, 0.936, 22.245], [1.264, 0.935, 20.864], [0.151, 9.684, 21.149], [8.295, 7.432, 17.122], [9.841, 4.472, 18.459], [0.694, 4.7, 13.104], [5.398, 2.686, 21.147], [7.923, 9.229, 18.816], [9.654, 6.791, 14.566], [0.512, 1.141, 16.637], [1.262, 4.437, 20.868], [1.588, 6.184, 22.686], [4.031, 6.186, 22.622], [5.398, 2.732, 19.009], [6.836, 9.687, 22.674], [2.004, 0.185, 14.824], [3.141, 7.477, 16.775], [9.233, 4.442, 20.663], [3.984, 4.44, 20.666], [9.277, 6.185, 22.627], [4.196, 1.672, 16.38], [1.264, 7.93, 20.867], [4.48, 6.786, 15.229], [5.397, 9.687, 21.15], [3.87, 3.489, 15.411], [5.116, 9.496, 18.994], [6.513, 7.937, 20.857], [4.306, 1.882, 12.56], [9.692, 3.174, 13.086], [2.427, 5.081, 12.926], [10.265, 1.346, 14.12], [8.966, 4.025, 14.749], [3.19, 3.934, 18.92], [7.652, 0.54, 19.048], [9.563, 6.253, 12.622], [4.876, 7.819, 13.569], [3.461, 8.422, 18.88], [3.296, 0.461, 9.84], [1.904, 2.828, 14.985], [9.197, 8.017, 15.717], [8.865, 9.663, 15.233]]}, "structure_after_r2SCAN": {"cell_angstrom": [10.5, 10.5, 28.0], "elements": "O O O O O Si Si O O O O O O O Si O O Si O O O Si Si Si Si O O Si O O O Si O Si O O O O O O O Si O O O Si O Si O O Si Si O O Si O Si O O Si Si O O O Si O Si O O Si O Si O O O O Hf Hf O Hf Hf O O O O O O O O Hf O O Hf Hf O Hf O Hf Hf O O O Hf O Hf Hf O Hf O Hf O O O O Hf O Hf Hf O Hf O Hf O Hf O O O O O O O O O O O O O O O Hf Hf Hf O O Li Li Al O O Li Li Li O Li O O Al O", "tags": "00010000110000011110000101110100111110010010011010111110110100111001111021121221221111122221212221111121122211212212122211121112221211222121211211111111111111", "positions_angstrom": [[8.595, 2.858, 5.314], [7.49, 2.323, 7.624], [4.572, 2.184, 7.908], [6.108, 5.26, 14.699], [8.938, 7.068, 8.565], [7.246, 3.088, 6.215], [4.482, 1.883, 6.319], [7.182, 4.684, 6.497], [6.058, 4.491, 10.776], [5.901, 0.249, 9.482], [0.291, 10.341, 7.978], [3.583, 8.041, 5.862], [9.866, 8.601, 6.272], [5.073, 6.066, 6.426], [10.054, 2.414, 5.916], [8.094, 3.774, 12.315], [2.611, 6.54, 11.997], [4.642, 1.308, 9.338], [2.023, 8.455, 10.226], [5.875, 2.416, 5.635], [7.478, 7.368, 6.464], [3.532, 6.531, 6.466], [8.811, 2.454, 8.546], [5.995, 9.389, 10.428], [6.568, 6.095, 7.0], [8.467, 3.643, 9.624], [2.487, 8.251, 14.387], [1.325, 1.436, 15.219], [2.935, 6.519, 7.986], [3.593, 4.728, 9.744], [10.207, 0.818, 5.578], [3.209, 9.513, 6.449], [3.762, 3.956, 12.226], [10.391, 9.255, 11.861], [1.292, 9.839, 12.437], [3.839, 10.018, 12.82], [9.014, 1.151, 9.453], [2.65, 5.409, 5.652], [6.499, 6.269, 8.621], [4.746, 2.386, 10.529], [4.184, 0.282, 6.074], [2.167, 3.931, 6.193], [1.195, 5.935, 9.859], [8.343, 9.506, 8.091], [10.048, 2.59, 7.526], [7.667, 6.9, 9.578], [5.762, 10.087, 14.592], [9.527, 10.202, 8.988], [8.135, 5.942, 10.794], [0.786, 3.398, 5.49], [4.524, 3.985, 10.817], [2.452, 9.604, 13.533], [10.0, 9.502, 10.326], [4.59, 8.624, 10.171], [1.537, 7.101, 10.99], [2.064, 4.099, 7.828], [3.233, 9.32, 9.632], [6.19, 9.769, 11.982], [1.741, 9.798, 5.854], [7.678, 4.352, 10.884], [8.673, 8.107, 7.296], [3.147, 9.31, 8.052], [0.15, 7.606, 11.783], [4.612, 4.51, 17.073], [9.2, 0.315, 14.183], [3.262, 2.797, 5.788], [2.335, 5.307, 8.898], [7.177, 8.332, 10.123], [9.254, 9.96, 12.755], [5.295, 9.333, 13.283], [7.985, 1.376, 14.322], [0.245, 10.005, 6.388], [4.463, 2.558, 22.674], [3.145, 2.042, 18.701], [0.519, 8.236, 16.761], [2.022, 2.557, 22.735], [9.967, 8.053, 18.632], [3.171, 4.307, 22.309], [9.671, 7.806, 20.72], [2.335, 8.864, 16.378], [0.582, 6.056, 21.21], [9.712, 9.562, 22.67], [6.081, 7.697, 16.4], [6.245, 6.117, 18.925], [3.315, 5.234, 14.625], [8.385, 4.306, 18.031], [0.444, 2.558, 19.097], [9.711, 2.561, 22.673], [7.27, 2.559, 22.728], [3.17, 0.806, 22.308], [6.951, 0.809, 20.909], [6.824, 3.136, 16.232], [8.417, 4.308, 22.302], [6.366, 1.114, 15.69], [2.021, 9.555, 22.733], [0.584, 2.558, 21.204], [9.674, 0.815, 20.717], [7.253, 3.741, 14.339], [1.553, 0.944, 18.564], [10.779, 6.192, 19.106], [0.744, 4.576, 16.871], [5.456, 2.589, 14.111], [3.17, 7.805, 22.31], [6.679, 0.511, 17.487], [0.298, 5.058, 15.048], [5.832, 6.059, 21.2], [6.946, 4.309, 20.911], [8.418, 7.808, 22.302], [3.097, 10.049, 17.858], [4.798, 0.812, 18.398], [4.423, 0.809, 20.723], [0.673, 9.615, 19.098], [7.27, 6.059, 22.726], [4.464, 9.561, 22.68], [6.803, 7.957, 18.19], [4.422, 7.813, 20.723], [6.426, 4.206, 18.04], [8.42, 0.809, 22.3], [1.699, 0.808, 20.919], [0.586, 9.556, 21.204], [8.654, 7.349, 17.173], [10.212, 4.355, 18.527], [0.931, 4.67, 13.167], [5.833, 2.558, 21.201], [8.314, 9.115, 18.899], [9.926, 6.791, 14.606], [0.866, 1.082, 16.705], [1.697, 4.309, 20.923], [2.023, 6.056, 22.741], [4.466, 6.059, 22.677], [5.816, 2.602, 19.052], [7.271, 9.559, 22.728], [2.254, 0.115, 14.829], [3.466, 7.409, 16.764], [9.668, 4.314, 20.718], [4.419, 4.313, 20.72], [9.712, 6.058, 22.682], [4.522, 1.614, 16.441], [1.699, 7.803, 20.921], [4.811, 6.734, 15.265], [5.832, 9.56, 21.205], [4.146, 3.431, 15.484], [5.499, 9.378, 19.039], [6.948, 7.81, 20.911], [4.504, 1.92, 12.606], [9.939, 3.214, 13.084], [2.645, 5.101, 12.992], [10.54, 1.328, 14.188], [9.216, 4.022, 14.727], [3.569, 3.835, 18.993], [8.038, 0.432, 19.089], [9.701, 6.282, 12.755], [5.146, 7.77, 13.577], [3.843, 8.313, 18.942], [3.328, 0.448, 9.844], [2.213, 2.755, 15.013], [9.512, 8.009, 15.778], [9.168, 9.655, 15.285]]}, "run_times": ["melt and quench of 2 cells with the learned potential PET-MAD, 64 runs (158 atoms): 1,994 to 8,509 s each on 4 vCPUs (AMD EPYC, Intel Xeon).", "r²SCAN relaxation, 126 runs (158 atoms): 89 to 1,089 s each on 16 vCPUs (AMD EPYC, Intel Xeon).", "HSE06 single point, 4 runs (158 atoms): 384 to 628 s each on 16 vCPUs (AMD EPYC, Intel Xeon)."]}